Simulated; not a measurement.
{"property": "formation energy and charge levels of a defect in a 2D semiconductor or insulator", "host": "monolayer MoSe₂ (2H)", "formula": "MoSe2", "defect": "Ni on a site of Mo", "symbol": "Ni_Mo", "series": ["Atoms on a site of Mo, in monolayer MoSe₂, with what is put in changing", "Monolayers with Ni on the site of a cation, with the host changing"], "method": "Plane-wave PAW DFT in our DFT code, on a free-standing monolayer that repeats only in its plane, with no symmetry and no vibrations. r²SCAN+rVV10 made 90 rough relaxations in a cell of 48 sites at one k-point, from different sites, remade bonds, random moves and net spins, and from the lowest neutral shapes among 120 relaxations in the learned potential PET-MAD and in another. r²SCAN+rVV10 relaxed the lowest few at each charge in the main cell of 108 sites at Γ, and HSE06, which has no dispersion here, relaxed the lowest few of those, and each charge's shape at the next. r²SCAN+rVV10 also tried HSE06's lowest. rev-vdW-DF2 relaxed only r²SCAN+rVV10's lowest, or failing that HSE06's. Each of these three functionals has its own lattice, which is held. Forces were brought under 0.025 eV/Å. The charges from −2 to +2 were tried. The screened hybrid is a single point on HSE06's structure. It is r²SCAN with a share of exact exchange that follows the sheet's calculated screening, from 6% at short range to 100% at long range. Spin–orbit coupling is only in the values that name it, which are single points with any moment along the normal. Each listed charge's lowest state in the main cell was tested by our DFT code's search for lower electronic states. A charged cell is corrected to a lone defect by our own form of the dielectric-slab correction (after Komsa and others, Phys. Rev. X 4, 031044), with r²SCAN+rVV10's static polarisabilities and the far atoms' potentials.", "lab_check_and_known_error": "This kind missed its lab check for levels, sites and ionisation energies, and passed it for the type of doping. The levels were measured by tunnelling in Mo and W dichalcogenides on substrates, while these sheets are free, and are themselves uncertain by 0.1 to 0.35 eV. With spin–orbit shifts added, HSE06's one-electron levels missed 21 measured depths by 0.30 eV on average (14% of the gap, against a mark of 10%), mostly by being shallower, and ordered 87% of clearly different pairs rightly. Its charge transition levels missed 12 by 0.29 eV (15%), the screened hybrid's by 0.27 (14%), and both ordered only 55% rightly. HSE06 had the measured type of doping in 24 of 26 cases, and the site, shape or spin in 10 of 14, some of them measured on thicker crystals, and two hosts' ionisation energies missed by 3% on average. Before doubtful measurements were set aside those were 25 of 29, 10 of 15 and, for three hosts, 6%. No formation energy was checked against a measurement. In r²SCAN+rVV10, and mostly in Mo and W dichalcogenides, a cell about twice as large moved formation energies and levels by 0.02 eV on average (under 1% of the mean energy or gap), though a shallow carrier's can move by 0.2. In that functional VASP repeated 49 formation energies to 0.02 eV on average (0.7% of their mean size), and 99 levels to under 0.01 eV (0.3% of the gap). In 59 cases from across this kind, a search with three times the starts found an HSE06 state that was over 0.1 eV lower (4% of a typical gap) at 10 of 195 charges, by up to 0.85 eV, though at none in a Mo or W dichalcogenide.", "definitions": "A defect counts as named while its guests stay near their sites and no other atom leaves its own by most of a bond. Other defects of the same atoms, such as swaps, weren't searched in full. Charge transition levels are thermodynamic, between the lowest shapes and spins found at each charge, and include the weakly screened energy of charging a sheet in vacuum. Of the band gaps, only the screened hybrid's and G₀W₀'s have that energy too, so a level just beyond another method's edge (a negative depth) can be inside a free sheet's gap. The screened hybrid's depths can be a few tenths of an eV too large, as its gap is mostly wider than G₀W₀'s and lacks spin–orbit coupling. A substrate or a dielectric would narrow the gap, and make donors and acceptors shallower. A carrier spreads over the cell if its mean weight on the outer half of the atoms is over 60% of that on all. A charge that is only such a carrier isn't counted, and a method that doesn't hold a charge has no value for its levels. A defect that is positive at mid-gap acts as a donor, and one that is negative as an acceptor, while a neutral one may still be a deep trap. There two charges are given where a level lies within 0.1 eV, and a neutral defect's spread carrier counts as given up. The screening length is 2π times the in-plane polarisability. One-electron levels are Kohn–Sham eigenvalues above that method's valence band, aligned by the far atoms with no charge correction. They're among the ten bands on either side of the last filled one, less those that spread over the cell. Without spin or spin–orbit coupling each holds two electrons. HSE06's solid reservoirs have r²SCAN+rVV10's cells, which are scaled to its own minimum unless they hold layers, chains or molecules. In a limit that is rich in one of the host's elements, the monolayer sets the other's, and no further compound is considered. A method in which the monolayer is unstable against its elements has no such limits. Heights count from the bent sheet, and nearest atoms are in Å from the defect's middle, with z along the normal. Moments are Hirshfeld's. A small v is a vacancy.", "notes": ["The functionals differ over magnetic metals, and HSE06 suits them least, so formation energies from metallic Ni are less sure, though the levels don't rest on that. In HSE06, r²SCAN+rVV10 and rev-vdW-DF2 that metal has 0.9, 0.7 and 0.6 μB, and a cohesion of 3.4, 4.8 and 4.9 eV an atom.", "Ni_Mo(+1) is counted, in r²SCAN+rVV10 and the runs that start from it, with a net spin of 1 μB and another shape. There: One Ni lies 0.26 Å along the normal and 0.54 Å sideways from a site of Mo, with 5 Se at 2.31, 2.33, 2.35 (×2) and 2.50 Å and 3 Mo at 2.90, 2.94 and 3.31 Å. From it, that site's other neighbours are 1 Se at 3.47 Å.", "Ni_Mo(+1) has another spin within 0.05 eV in HSE06, so its spin is undecided.", "Ni_Mo(0) has another spin within 0.05 eV in HSE06, so its spin is undecided.", "Ni_Mo(0) has opposed moments in HSE06, which favours them, so it may be a broken-symmetry stand-in for the true spin state. Its largest moment is 0.5 μB there, and 0.4 in r²SCAN+rVV10.", "Ni_Mo(-1) is counted, in r²SCAN+rVV10 and the runs that start from it, with a net spin of 1 μB and another shape. There: One Ni lies 0.27 Å along the normal and 0.62 Å sideways from a site of Mo, with 5 Se at 2.32 (×4) and 2.48 Å and 2 Mo at 2.85 Å. From it, that site's other neighbours are 1 Se at 3.49 Å.", "Ni_Mo(-1) has another spin within 0.05 eV in HSE06, so its spin is undecided.", "Ni_Mo(-2) has opposed moments in HSE06, which favours them, so it may be a broken-symmetry stand-in for the true spin state. Its largest moment is 0.6 μB there, and 0.4 in r²SCAN+rVV10.", "In r²SCAN+rVV10 the level to the charge +2 lies well inside the valence band, and isn't listed."], "host_values": {"lattice_constants_Å": {"HSE06": [3.281], "r²SCAN+rVV10": [3.304], "rev-vdW-DF2": [3.304]}, "bonds_in_HSE06_Å": {"Mo–Se": [2.51]}, "band_gap_eV": {"HSE06": 1.98, "screened hybrid": 2.44, "r²SCAN+rVV10": 1.57, "rev-vdW-DF2": 1.49, "r²SCAN+rVV10 with spin–orbit coupling": 1.46, "G₀W₀ from r²SCAN, on HSE06's structure": 2.18}, "valence_band_from_the_vacuum_eV": {"HSE06": -5.72, "screened hybrid": -5.99, "r²SCAN+rVV10": -5.58, "rev-vdW-DF2": -5.53, "r²SCAN+rVV10 with spin–orbit coupling": -5.48}, "static_screening_length_in_r²SCAN+rVV10_Å": 49.5, "carriers_trapped_by_the_perfect_sheet": {"about": "In the same cells and methods, the sheet with no defect was searched for a pair of holes or of electrons that traps itself, from joined atoms and broken bonds, and in HSE06 for a single carrier, from a few distortions. A positive depth means that they are lower trapped than in the band, and a negative one that the state is metastable. No barrier to trapping was calculated, and none of this was checked against a measurement.", "states": [{"carriers": "an electron", "structure_in_HSE06": "No bond is made or broken. The largest moment is 0.53 μB, on Mo.", "transition": "(0/-1)", "below_the_conduction_band_eV": {"HSE06": -0.29, "screened hybrid": -0.07}}]}, "formation_energy_eV_per_formula_unit": {"HSE06": -2.31, "r²SCAN+rVV10": -2.05, "rev-vdW-DF2": -1.85}}, "formation_energy_when_neutral_eV": {"from fcc Ni and bcc Mo": {"HSE06": 4.01, "r²SCAN+rVV10": 3.76, "rev-vdW-DF2": 3.69}, "on the two limits": "They are lower bounds, since a guest's own compounds with the host's elements may form first, which can raise them by several eV.", "Mo-rich, with Ni from fcc Ni": {"HSE06": 4.01, "r²SCAN+rVV10": 3.76, "rev-vdW-DF2": 3.69}, "Se-rich, with Ni from fcc Ni": {"HSE06": 1.7, "r²SCAN+rVV10": 1.71, "rev-vdW-DF2": 1.84}}, "charge_with_the_Fermi_level_at_mid_gap": {"HSE06": "0", "screened hybrid": "0", "r²SCAN+rVV10": "0", "rev-vdW-DF2": "0"}, "charges_stable_within_the_gap": {"HSE06": [1, 0, -1], "screened hybrid": [1, 0, -1, -2]}, "charge_transition_levels": [{"transition": "(+1/0)", "caution": "Some of these results are doubtful; see the notes after them.", "from_the_vacuum_eV": {"HSE06": -5.44, "screened hybrid": -5.48, "r²SCAN+rVV10": -5.5, "rev-vdW-DF2": -5.45, "r²SCAN+rVV10 with spin–orbit coupling": -5.49}, "above_the_valence_band_eV": {"HSE06": 0.29, "screened hybrid": 0.5, "r²SCAN+rVV10": 0.08, "rev-vdW-DF2": 0.08, "r²SCAN+rVV10 with spin–orbit coupling": -0.01}, "below_the_conduction_band_eV": {"HSE06": 1.69, "screened hybrid": 1.93, "r²SCAN+rVV10": 1.49, "rev-vdW-DF2": 1.41, "r²SCAN+rVV10 with spin–orbit coupling": 1.47}, "notes_on_the_results": {"caution": ["At the charge +1, r²SCAN+rVV10 has another shape or spin than HSE06, and rev-vdW-DF2 starts from that."]}}, {"transition": "(0/-1)", "caution": "Some of these results are doubtful; see the notes after them.", "from_the_vacuum_eV": {"HSE06": -4.51, "screened hybrid": -4.4, "r²SCAN+rVV10": -4.48, "rev-vdW-DF2": -4.57, "r²SCAN+rVV10 with spin–orbit coupling": -4.48}, "above_the_valence_band_eV": {"HSE06": 1.21, "screened hybrid": 1.59, "r²SCAN+rVV10": 1.1, "rev-vdW-DF2": 0.96, "r²SCAN+rVV10 with spin–orbit coupling": 1.0}, "below_the_conduction_band_eV": {"HSE06": 0.77, "screened hybrid": 0.85, "r²SCAN+rVV10": 0.47, "rev-vdW-DF2": 0.53, "r²SCAN+rVV10 with spin–orbit coupling": 0.46}, "notes_on_the_results": {"caution": ["At the charge -1, r²SCAN+rVV10 has another shape or spin than HSE06, and rev-vdW-DF2 starts from that."]}}, {"transition": "(-1/-2)", "caution": "Some of these results are doubtful; see the notes after them.", "from_the_vacuum_eV": {"HSE06": -3.65, "screened hybrid": -3.71, "r²SCAN+rVV10": -3.7, "rev-vdW-DF2": -3.75, "r²SCAN+rVV10 with spin–orbit coupling": -3.69}, "above_the_valence_band_eV": {"HSE06": 2.07, "screened hybrid": 2.27, "r²SCAN+rVV10": 1.88, "rev-vdW-DF2": 1.79, "r²SCAN+rVV10 with spin–orbit coupling": 1.79}, "below_the_conduction_band_eV": {"HSE06": -0.09, "screened hybrid": 0.17, "r²SCAN+rVV10": -0.31, "rev-vdW-DF2": -0.29, "r²SCAN+rVV10 with spin–orbit coupling": -0.33}, "notes_on_the_results": {"caution": ["In HSE06 the perfect sheet's own level for trapped electrons is deeper than this one or within 0.2 eV of it, so in this step the defect holds them little better, if at all. At the charge -1, r²SCAN+rVV10 has another shape or spin than HSE06, and rev-vdW-DF2 starts from that."]}}], "agreement_of_the_methods": "HSE06, r²SCAN+rVV10 and rev-vdW-DF2 agree on the sign of the formation energy from the elements, and span 0.32 eV, or 8% of the largest. HSE06, screened hybrid, r²SCAN+rVV10 and rev-vdW-DF2 agree on its charge at mid-gap. From the vacuum, the 4 functionals' (+1/0) levels span 0.06 eV, or 3% of HSE06's gap. From the vacuum, the 4 functionals' (0/-1) levels span 0.17 eV, or 9% of HSE06's gap. From the vacuum, the 4 functionals' (-1/-2) levels span 0.10 eV, or 5% of HSE06's gap.", "states": [{"charge": 1, "method": "HSE06", "net_spin_μB": 3, "structure": "One Ni lies 0.13 Å along the normal and 0.51 Å sideways from a site of Mo, with 5 Se at 2.32 (×2), 2.35 (×2) and 2.56 Å and 2 Mo at 2.91 Å. From it, that site's other neighbours are 1 Se at 3.07 Å.", "largest_moments_μB": ["Se 0.57", "Mo 0.44", "Mo 0.44", "Mo 0.43", "Mo 0.43", "Se 0.26", "Ni 0.14"], "Bader_charges_e": ["Ni +0.33"], "one_electron_levels_in_the_gap_eV": {"HSE06": ["0.04: up, filled, 62% on Mo, 34% on Se", "1.08: up, empty, 51% on Mo, 35% on Se, 14% on Ni", "1.72: up, empty, 56% on Mo, 33% on Se, 11% on Ni", "1.78: up, empty, 46% on Se, 31% on Mo, 23% on Ni", "0.98: down, empty, 74% on Se, 19% on Mo, 7% on Ni", "1.09: down, empty, 66% on Mo, 30% on Se", "1.23: down, empty, 54% on Mo, 36% on Se, 10% on Ni", "1.35: down, empty, 51% on Mo, 39% on Se, 10% on Ni", "1.84: down, empty, 57% on Se, 31% on Ni, 12% on Mo"], "r²SCAN+rVV10 with spin–orbit coupling": ["0.04 (×2): filled", "0.41: empty", "0.45: empty", "0.67 (×2): empty", "0.74: empty", "1.01: empty", "1.08: empty", "1.34: empty"]}, "charge_correction_eV": 0.71, "nearest_atoms": ["Ni 0.00 0.00 -0.14", "Se -1.93 -1.11 -1.39", "Se -0.45 1.69 -1.66", "Se 1.24 -1.24 -1.66", "Se -0.46 1.60 1.52", "Se 1.15 -1.19 1.52", "Se -2.14 -1.23 1.69", "Mo 2.89 -0.28 -0.05", "Mo 1.20 2.65 -0.05", "Mo -3.80 -0.24 0.06", "Mo -2.11 -3.17 0.06", "Mo -2.14 2.66 -0.02", "Mo 1.23 -3.18 -0.02", "Se 2.85 1.64 -1.69", "Se 2.82 1.63 1.60"], "next_states_found": [{"higher_by_eV": {"HSE06": 0.02}, "net_spin_μB": 1, "structure": "One Ni lies 0.14 Å along the normal and 0.52 Å sideways from a site of Mo, with 5 Se at 2.32 (×2), 2.35 (×2) and 2.53 Å and 2 Mo at 2.90 Å. From it, that site's other neighbours are 1 Se at 3.11 Å. Its moments are opposed (a broken-symmetry state), so this isn't a true gap between multiplets."}, {"higher_by_eV": {"HSE06": 0.08}, "net_spin_μB": 1, "structure": "One Ni lies 0.24 Å along the normal and 0.54 Å sideways from a site of Mo, with 5 Se at 2.30, 2.32, 2.34 (×2) and 2.52 Å and 3 Mo at 2.88, 2.92 and 3.30 Å. From it, that site's other neighbours are 1 Se at 3.45 Å."}]}, {"charge": 0, "method": "HSE06", "net_spin_μB": 0, "structure": "One Ni lies 0.24 Å along the normal and 0.58 Å sideways from a site of Mo, with 5 Se at 2.31 (×2), 2.33 (×2) and 2.50 Å and 2 Mo at 2.87 Å. From it, that site's other neighbours are 1 Se at 3.45 Å.", "largest_moments_μB": ["Mo 0.46", "Mo -0.46", "Mo -0.42", "Mo 0.42", "Mo -0.08", "Mo 0.08", "Mo 0.05"], "Bader_charges_e": ["Ni +0.35"], "one_electron_levels_in_the_gap_eV": {"HSE06": ["0.19: up, filled, 60% on Mo, 36% on Se, 5% on Ni", "0.30: up, filled, 76% on Se, 21% on Mo", "1.34 (×2): up, empty, 56% on Mo, 34% on Se, 10% on Ni", "1.93: up, empty, 59% on Mo, 31% on Se, 11% on Ni", "0.20: down, filled, 60% on Mo, 36% on Se, 5% on Ni", "0.30: down, filled, 76% on Se, 21% on Mo", "1.34 (×2): down, empty, 56% on Mo, 34% on Se, 10% on Ni", "1.93: down, empty, 59% on Mo, 31% on Se, 11% on Ni"], "r²SCAN+rVV10 with spin–orbit coupling": ["0.17 (×2): filled", "0.24 (×2): filled", "0.80 (×2): empty", "0.88 (×2): empty", "1.25 (×2): empty"]}, "nearest_atoms": ["Ni 0.00 0.00 -0.26", "Se -1.96 -1.13 -1.34", "Se 1.05 -1.19 1.44", "Se -0.50 1.51 1.44", "Se 1.22 -1.29 -1.74", "Se -0.50 1.70 -1.74", "Se -2.32 -1.34 1.90", "Mo 1.15 2.62 -0.11", "Mo 2.84 -0.32 -0.10", "Mo -3.82 -0.30 0.15", "Mo -2.17 -3.16 0.15", "Mo -2.19 2.62 -0.04", "Mo 1.17 -3.21 -0.04", "Se 2.81 1.62 -1.73", "Se 2.76 1.59 1.55"], "next_states_found": [{"higher_by_eV": {"HSE06": 0.01}, "net_spin_μB": 2, "structure": "One Ni lies 0.25 Å along the normal and 0.56 Å sideways from a site of Mo, with 5 Se at 2.31 (×2), 2.33 (×2) and 2.50 Å and 2 Mo at 2.87 Å. From it, that site's other neighbours are 1 Se at 3.44 Å."}, {"higher_by_eV": {"HSE06": 0.13}, "net_spin_μB": 4, "structure": "One Ni lies 0.17 Å sideways from a site of Mo, with 6 Se at 2.49 (×4) and 2.55 (×2) Å and 2 Mo at 3.16 Å."}]}, {"charge": -1, "method": "HSE06", "net_spin_μB": 5, "structure": "One Ni lies on a site of Mo, with 6 Se at 2.52 Å.", "largest_moments_μB": ["Ni 1.45", "Mo 0.38", "Mo 0.37", "Mo 0.37", "Mo 0.37", "Mo 0.37", "Mo 0.37"], "Bader_charges_e": ["Ni +0.61"], "one_electron_levels_in_the_gap_eV": {"HSE06": ["0.36 (×3): up, filled, 63% on Se, 28% on Mo, 9% on Ni", "0.44 (×2): up, filled, 56% on Mo, 39% on Se, 5% on Ni", "1.85: up, empty, 78% on Mo, 22% on Se", "1.64 (×3): down, empty, 59% on Mo, 32% on Se, 9% on Ni"], "r²SCAN+rVV10 with spin–orbit coupling": ["0.27: filled", "0.34: filled", "0.37: filled", "0.54: filled", "0.58: filled", "0.89: empty", "1.02: empty", "1.13: empty", "1.40 (×2): empty"]}, "charge_correction_eV": 0.75, "nearest_atoms": ["Ni 0.00 0.00 0.00", "Se -1.66 -0.96 1.62", "Se -1.66 -0.96 -1.62", "Se 0.00 1.92 1.63", "Se 1.66 -0.96 1.63", "Se 0.00 1.92 -1.63", "Se 1.66 -0.96 -1.63", "Mo 3.34 -0.02 0.00", "Mo 1.65 2.90 0.00", "Mo 1.69 -2.89 0.00", "Mo -1.69 -2.89 0.00", "Mo -1.65 2.90 0.00", "Mo -3.34 -0.02 0.00"], "next_states_found": [{"higher_by_eV": {"HSE06": 0.05}, "net_spin_μB": 3, "structure": "One Ni lies 0.23 Å along the normal and 0.57 Å sideways from a site of Mo, with 5 Se at 2.31 (×4) and 2.60 Å and 2 Mo at 2.88 Å. From it, that site's other neighbours are 1 Se at 3.44 Å."}, {"higher_by_eV": {"HSE06": 0.06}, "net_spin_μB": 1, "structure": "One Ni lies 0.25 Å along the normal and 0.60 Å sideways from a site of Mo, with 5 Se at 2.31 (×4) and 2.50 Å and 2 Mo at 2.84 and 2.86 Å. From it, that site's other neighbours are 1 Se at 3.45 Å. Its moments are opposed (a broken-symmetry state), so this isn't a true gap between multiplets."}]}, {"charge": -2, "method": "HSE06", "net_spin_μB": 0, "structure": "One Ni lies 0.23 Å along the normal and 0.64 Å sideways from a site of Mo, with 5 Se at 2.30 (×4) and 2.54 Å and 2 Mo at 2.84 Å. From it, that site's other neighbours are 1 Se at 3.47 Å.", "largest_moments_μB": ["Mo -0.62", "Mo -0.62", "Mo 0.48", "Mo 0.48", "Ni 0.27", "Mo 0.12", "Mo 0.12"], "Bader_charges_e": ["Ni +0.38"], "one_electron_levels_in_the_gap_eV": {"HSE06": ["0.54 (×2): up, filled, 50% on Se, 46% on Mo", "0.80: up, filled, 49% on Mo, 44% on Se, 7% on Ni", "1.66: up, empty, 50% on Mo, 43% on Se, 7% on Ni", "0.48: down, filled, 68% on Se, 30% on Mo", "0.56: down, filled, 48% on Mo, 47% on Se, 6% on Ni", "0.62: down, filled, 61% on Mo, 35% on Se", "1.84: down, empty, 47% on Mo, 33% on Se, 20% on Ni"], "r²SCAN+rVV10 with spin–orbit coupling": ["0.50 (×2): filled", "0.58: filled", "0.62: filled", "0.67: filled", "0.80: filled", "1.24 (×2): empty"]}, "charge_correction_eV": 2.93, "nearest_atoms": ["Ni 0.00 0.00 -0.26", "Se -2.00 -1.16 -1.30", "Se -0.55 1.47 1.43", "Se 1.00 -1.22 1.43", "Se -0.55 1.67 -1.74", "Se 1.17 -1.31 -1.74", "Se -2.36 -1.36 1.89", "Mo 1.11 2.61 -0.10", "Mo 2.82 -0.34 -0.10", "Mo -3.90 -0.36 0.13", "Mo -2.26 -3.20 0.13", "Mo -2.24 2.62 -0.04", "Mo 1.15 -3.25 -0.04", "Se 2.76 1.59 -1.72", "Se 2.72 1.57 1.54"], "next_states_found": [{"higher_by_eV": {"HSE06": 0.05}, "net_spin_μB": 2, "structure": "One Ni lies 0.23 Å along the normal and 0.60 Å sideways from a site of Mo, with 5 Se at 2.31 (×4) and 2.58 Å and 2 Mo at 2.86 Å. From it, that site's other neighbours are 1 Se at 3.45 Å. Its moments are opposed (a broken-symmetry state), so this isn't a true gap between multiplets."}, {"higher_by_eV": {"HSE06": 0.15}, "net_spin_μB": 4, "structure": "One Ni lies 0.12 Å sideways from a site of Mo, with 6 Se at 2.48 (×2) and 2.53 (×4) Å and 4 Mo at 3.25 (×2) and 3.33 (×2) Å. Its moments are opposed (a broken-symmetry state), so this isn't a true gap between multiplets."}]}], "lowest_neutral_shapes_of_the_search": [{"method": "r²SCAN+rVV10, roughly, in the small cell", "above_the_lowest_eV": 0.0, "net_spin_μB": 2, "structure": "One Ni lies 0.27 Å along the normal and 0.55 Å sideways from a site of Mo, with 5 Se at 2.31 (×2), 2.35 (×2) and 2.46 Å and 2 Mo at 2.90 Å. From it, that site's other neighbours are 1 Se at 3.45 Å."}, {"method": "r²SCAN+rVV10, roughly, in the small cell", "above_the_lowest_eV": 0.17, "net_spin_μB": 4, "structure": "One Ni lies 0.26 Å sideways from a site of Mo, with 6 Se at 2.37 (×4) and 2.67 (×2) Å and 2 Mo at 3.14 Å."}], "run_times": ["r²SCAN+rVV10 single point in our DFT code (48 atoms): 16 s on 4 vCPUs (AMD EPYC).", "r²SCAN+rVV10 rough relaxations of the search, up to eight in turn, in our DFT code, 21 runs (48 atoms): 100 to 1,555 s each on 4 vCPUs (AMD EPYC, Intel Xeon).", "relaxations with a learned potential, and not DFT (48 atoms): 9 s on one shared H100.", "relaxations with the learned potential PET-MAD, and not DFT (48 atoms): 142 s on 16 vCPUs (AMD EPYC).", "r²SCAN+rVV10 single point in our DFT code, 6 runs (108 atoms): 37 to 168 s each on 16 vCPUs (AMD EPYC).", "r²SCAN+rVV10 relaxation in our DFT code, 19 runs (108 atoms): 100 to 396 s each on 16 vCPUs (AMD EPYC).", "HSE06 single point in our DFT code (108 atoms): 18 s on one H200.", "HSE06 relaxation in our DFT code, 22 runs (108 atoms): 15 to 49 s each on one H200.", "HSE06 search for a lower electronic state in our DFT code, 4 runs (108 atoms): 52 to 105 s each on one H200.", "HSE06 search for a lower electronic state in our DFT code, 2 runs (108 atoms): 134 to 140 s each on one H100.", "r²SCAN+rVV10 search for a lower electronic state in our DFT code, 6 runs (108 atoms): 632 to 1,670 s each on 16 vCPUs (AMD EPYC, Intel Xeon).", "screened hybrid single point in our DFT code (108 atoms): 23 s on one H200.", "screened hybrid single point with a search for a lower electronic state in our DFT code, 4 runs (108 atoms): 96 to 129 s each on one H200.", "rev-vdW-DF2 single point in our DFT code (108 atoms): 30 s on 16 vCPUs (AMD EPYC).", "rev-vdW-DF2 relaxation with a search for a lower electronic state in our DFT code, 4 runs (108 atoms): 257 to 490 s each on 16 vCPUs (AMD EPYC, Intel Xeon).", "r²SCAN+rVV10 spin–orbit single point in our DFT code (108 atoms): 14 s on one H200.", "r²SCAN+rVV10 spin–orbit single point with a search for a lower electronic state in our DFT code, 3 runs (108 atoms): 44 to 58 s each on one H200.", "r²SCAN+rVV10 spin–orbit single point with a search for a lower electronic state in our DFT code (108 atoms): 46 s on one H100."]}